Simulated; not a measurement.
{"formula": "MgMnTi(PO4)3", "space_group": "Cc", "property": "band gap", "method": {"name": "HSE06, without phonons or spin–orbit coupling", "program": "dft", "known_error": "In our tests on 44 magnetic insulators of 3d metals, HSE06 missed the measured gap, mostly an edge of absorption, by 0.7 eV on average, and was usually too wide."}, "notes": ["Excitations within a partly filled d shell can absorb light far below this gap.", "Coordinates of k are in the reciprocal axes of the conventional cell.", "The remaining notes are on the crystal's structure and ground state.", "r²SCAN+U can choose the wrong magnetic order, or give one to a crystal that really has none.", "With a U, an order of the d orbitals can distort a crystal far more than it really does."], "structure": {"cell": {"a": 14.427, "b": 8.514, "c": 8.526, "beta": 124.41}, "sites": [["Mg", "4a", 0, 0.2475, 0], ["Mn", "4a", 0.1426, 0.2547, 0.8612], ["Ti", "4a", 0.3545, 0.2483, 0.6469], ["P", "4a", 0.0993, 0.399, 0.4526], ["P", "4a", 0.2462, 0.041, 0.2594], ["P", "4a", 0.3966, 0.3978, 0.0476], ["O", "4a", 0.0139, 0.3251, 0.2549], ["O", "4a", 0.083, 0.3487, 0.6028], ["O", "4a", 0.0831, 0.4201, 0.9356], ["O", "4a", 0.1525, 0.143, 0.1051], ["O", "4a", 0.1978, 0.0645, 0.8388], ["O", "4a", 0.2153, 0.3488, 0.4998], ["O", "4a", 0.2845, 0.3553, 0.0116], ["O", "4a", 0.3045, 0.0621, 0.6891], ["O", "4a", 0.3417, 0.1462, 0.4166], ["O", "4a", 0.4033, 0.3423, 0.8817], ["O", "4a", 0.4152, 0.4222, 0.5582], ["O", "4a", 0.4857, 0.3259, 0.2422]], "relaxed_in": "r²SCAN+U (U = 1.7 eV on Mn and 1.4 eV on Ti)", "starting_structure": "a calculated one from the Materials Project"}, "values": {"band_gap_eV": 2.79, "gap_type": "direct", "valence_top_at": "zone-boundary point k = (1, 0, 0)", "conduction_bottom_at": "zone-boundary point k = (1, 0, 0)", "least_direct_gap_eV": 2.79, "sizes_of_the_largest_moments_within_atomic_spheres_μB": {"Mn": 3.27}}, "ground_state": {"method": "r²SCAN+U", "program": "dft", "energy_above_hull_meV_per_atom": 24, "band_gap_eV": 1.16, "magnetic_order": "ferromagnetic"}, "notes_on_the_results": {"notes": ["Both edges belong to the majority spin.", "The remaining notes are on the crystal's structure and ground state.", "The crystal's relaxation began in space group R3c with 36 atoms in the primitive cell, and didn't keep that symmetry."]}, "run_times": {"this_property": ["HSE06 single point (36 atoms, 16 k-points, spin-polarised): 6.8 min on 16 vCPUs (AMD EPYC)."]}}